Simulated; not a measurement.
{"formula": "Ca2CoRhN2", "space_group": "Pmmm", "property": "Bader charges", "method": {"name": "r²SCAN, with Bader's analysis of the density", "program": "our DFT code", "known_error": "In our tests on over 100 crystals, our DFT code's and VASP's mean charges of an element differed by 0.01 e in the median, and by about 0.3 e at most, in perchlorates, where our DFT code's match a calculation with all the electrons."}, "notes": ["Sites are numbered by element in the order of the structure's list, and are given only where an element's atoms differ by 0.05 e or more.", "A Bader charge is not an oxidation state: in a salt it's usually smaller, and in an alloy it also counts how the atoms share the space.", "Our own script averages the atoms' charges, and gives any maximum of the density on a bond between two like atoms of a non-metal or metalloid to those atoms.", "Electrons between the atoms, as in an electride, count as an atom's unless the density has a maximum there.", "The remaining notes are on the crystal's structure and ground state.", "r²SCAN can give a metal moments that are too large, or that the real one lacks, and can choose the wrong order."], "caution": "The crystal's structure or ground state is in some doubt; see the notes after the results.", "structure": {"cell": {"a": 3.557, "b": 3.74, "c": 7.014}, "sites": [["Ca", "2q", 0, 0, 0.2493], ["Co", "1f", 0.5, 0.5, 0], ["Rh", "1h", 0.5, 0.5, 0.5], ["N", "1d", 0.5, 0, 0.5], ["N", "1e", 0, 0.5, 0]], "relaxed_in": "r²SCAN", "starting_structure": "a calculated one from the Open Quantum Materials Database"}, "values": {"mean_charges_e": {"Ca": 1.44, "Co": 0.25, "Rh": -0.18, "N": -1.48}, "charges_of_unlike_sites_e": {"N1": -1.36, "N2": -1.59}, "mean_basin_volumes_Å3": {"Ca": 12.6, "Co": 18.1, "Rh": 23.0, "N": 13.5}}, "ground_state": {"method": "r²SCAN", "program": "our DFT code", "energy_above_hull_meV_per_atom": 1, "magnetic_order": "antiferromagnetic"}, "notes_on_the_results": {"notes": ["The remaining notes are on the crystal's structure and ground state.", "Without a U, r²SCAN may turn an insulating nitride with moments into a metal: in our tests HSE06 opened a gap of over 0.3 eV in 12 of 40 such metals."]}, "run_times": {"this_property": ["Our DFT code, r²SCAN single point with Bader charges (12 atoms, 512 k-points, spin-polarised): 27 s on 16 vCPUs (AMD EPYC)."]}}